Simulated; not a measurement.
{"formula": "NiRh4Ir7", "space_group": "P-1", "property": "plasma frequency and Fermi velocity", "method": {"name": "r²SCAN", "program": "The DFT code and BoltzTraP2 26.3.1", "known_error": "In our tests on 28 metals, its plasma frequencies missed the measured ones by 13% in the median and were mostly too high, most of all in the magnets Fe and FeSn, at 1.7 and 2.6 times the measured."}, "notes": ["The sums over the Fermi surface are at 300 K, without spin–orbit coupling. The plasma frequency is Drude's, unscreened. All electrons are taken to have one mean free path λ, which isn't calculated. Correlations that make electrons heavier are left out.", "These are the figures of the magnetic order that is given, and can change much with that order.", "The remaining notes are on the crystal's structure and ground state.", "r²SCAN can give a metal moments that are too large, or that the real one lacks, and can choose the wrong order."], "caution": "Some of these results are doubtful; see the notes after them.", "values": {"plasma_frequency_eV": 4.76, "rms_fermi_velocity_1e5_m_per_s": 3.22, "resistivity_times_mean_free_path_1e-16_ohm_m2": 7.96, "lowest_plasma_frequency_eV": 4.03, "highest_plasma_frequency_eV": 5.45, "resistivity_times_mean_free_path_along_best_axis_1e-16_ohm_m2": 6.47, "resistivity_times_mean_free_path_along_worst_axis_1e-16_ohm_m2": 10.4, "spin_polarisation_of_current_percent": -17}, "structure": {"cell": {"a": 4.662, "b": 5.401, "c": 6.771, "alpha": 90.06, "beta": 76.62, "gamma": 89.94}, "sites": [["Ni", "1a", 0, 0, 0], ["Rh", "2i", 0.2235, 0.4994, 0.3292], ["Rh", "2i", 0.2775, 0.2483, 0.6703], ["Ir", "1c", 0, 0.5, 0], ["Ir", "2i", 0.2201, 0.0012, 0.3313], ["Ir", "2i", 0.2748, 0.7546, 0.6705], ["Ir", "2i", 0.4963, 0.7531, 0.9984]], "relaxed_in": "r²SCAN", "starting_structure": "a calculated one from the Alexandria database"}, "ground_state": {"method": "r²SCAN", "program": "dft", "energy_above_hull_meV_per_atom": 51, "magnetic_order": "ferromagnetic"}, "notes_on_the_results": {"notes": ["The plasma frequency is 5.45 eV at 8° from the normal to the ac plane, 4.69 at 10° from the normal to the ab plane and 4.03 at 6° from a, with a root mean square of 4.76.", "The resistivity times λ is 6.47 × 10⁻¹⁶ Ω m² at 8° from the normal to the ac plane, 7.89 at 10° from the normal to the ab plane and 10.4 at 6° from a, with a harmonic mean of 7.96.", "The mean plasma frequency is 3.07 eV for the majority spin and 3.64 eV for the minority spin, which add in squares. In these sums the two spins have 0.51 and 0.64 states per eV and atom, with root-mean-square velocities of 3.11 and 3.29 × 10⁵ m/s. With one relaxation time, the current's spin polarisation is 17%, in favour of the minority spin.", "A check of the slopes at some points suggests that the interpolation makes the plasma frequency about 6% too low."]}, "run_times": {"this_property": ["r²SCAN single point with band energies, 56 runs (12 atoms, 576 k-points, spin-polarised): from 47 s (bands at 320 k-points) to 6.0 min (bands at 399 k-points) on 16 vCPUs, summing to 1.7 h.", "BoltzTraP2, band interpolation and Boltzmann transport, 3 runs (12 atoms, 25 bands): from 12 s (211 irreducible k-points) to 35 s (1,682 irreducible k-points) on 4 vCPUs (AMD EPYC), summing to 65 s.", "BoltzTraP2, band interpolation and Boltzmann transport, 2 runs (12 atoms, 25 bands): 68 s (4,785 irreducible k-points) and 7.9 min (13,106 irreducible k-points) on 32 vCPUs.", "Together these used 32 vCPU-hours."]}}